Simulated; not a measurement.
{"material": "P6₃/mmc V₂AlC(0001) on Fd-3m LaRh₂(111)", "family": "joints between two conductors", "design": {"substrate": "LaRh2", "film": "V2AlC", "fit": 1}, "method": "One abrupt interface between two stoichiometric slabs in vacuum, at 0 K, with the film strained to the substrate. Indices are on the axes of each space group's standard setting. Each crystal was relaxed beforehand in r²SCAN+rVV10 in VASP. The learned potential PET-MAD ranked its faces and endings, and with D3 chose the arrangement, and but for magnetic metals and some other magnets set the film's thinning and inner displacements and each slab's far face, which DFT holds as they are. r²SCAN+rVV10 in our DFT code (PAW, 480 eV, dipole correction) relaxed up to 6 Å on each side of the interface, and the same atoms of each slab alone, for up to three pairs of endings. The values are those of the pair with the highest work of separation less the cost of its two cuts, which is the potential's less what the bare slabs gain in DFT.", "check_against_measurements": {"summary": "The works were compared with published values for 30 pairs. The 6 pairs of solid elements, whose values rest on estimated surface energies, were 0.27 J/m² off (root mean square), but the 24 of a metal on a carbide, nitride or boride, mostly measured as liquid drops and then raised by 28% (the median by which the solid metals' calculated surface energies exceed their liquids' measured surface tensions), were 1.3 J/m² too high on average, and their differences hardly beat predicting none (1.15 against 1.26 J/m²). The work functions of 41 faces, nearly all of elements, were 0.31 eV off, and 0.11 eV too low on average. Works between other compounds, and the distance, are unchecked. About a fifth of the library was added after this comparison: most of its magnets, ordered alloys and semimetals, every crystal of over 24 atoms, and those with Pr, Nd or a noble gas.", "properties": {"work of separation": {"bar": "missed, with an error in a change of 1.18 J/m², against a bar of 0.45 and 1.44 for predicting no change", "least_change_taken_as_resolved": "1.45 J/m²"}, "contact potential": {"bar": "missed, with an error in a change of 0.41 eV, against a bar of 0.30 and 0.82 for predicting no change", "least_change_taken_as_resolved": "0.45 eV"}}}, "warnings": ["Nothing tests how far the two crystals would react in time, or whether this interface could be grown. Other faces, endings or oxygen contents can give very different values."], "substrate": {"formula": "LaRh2", "space_group": "Fd-3m", "lattice_lengths_A": [7.628, 7.628, 7.628], "face": "(111)", "cells_in_the_ending": 1, "outer_planes_before_relaxing": "Rh, La at 0.6 Å, Rh₃ at 2.2 Å", "on_the_relaxed_bare_face": "each element's outermost atom lies at a depth of 0.0 Å for Rh and 0.3 Å for La", "bare_work_function_eV": 3.06}, "film": {"formula": "V2AlC", "space_group": "P6_3/mmc", "lattice_lengths_A": [2.88, 2.88, 13.097], "face": "(0001)", "cells_in_the_ending": 1, "outer_planes_before_relaxing": "V, C at 1.1 Å, V at 2.3 Å", "on_the_relaxed_bare_face": "each element's outermost atom lies at a depth of 0.0 Å for V, 1.0 Å for C and 4.2 Å for Al", "note": "The lattice lengths are the unstrained crystal's, and the bare levels the strained film's.", "bare_work_function_eV": 4.77}, "fit": "13 cells of V₂AlC(0001) on 4 of LaRh₂(111), with [2-750] along [10-1], in 100.8 Å² and 176 atoms; the film is strained by +3.9% and +3.9% in the plane and −2.4% along its normal", "values": {"work_of_separation_J_per_m2": 3.1, "shortest_distance_across_A": 2.33, "contact_potential_eV": 1.72}, "standard_errors": {"work_of_separation_J_per_m2": 0.07, "contact_potential_eV": 0.29, "shortest_distance_across_A": 0.05}, "definitions": {"work_of_separation_J_per_m2": "The energy to part the interface into two relaxed slabs, with the film still strained.", "shortest_distance_across_A": "The shortest distance between an atom of the substrate and one of the film.", "contact_potential_eV": "The film's work function less the substrate's, on the bare faces that join.", "standard_errors": "Rough allowances for tied endings, a field in a slab, charge in r²SCAN's bands or a semimetal's gap on the k-mesh. They aren't statistical, and leave out the method's own error."}, "search": ["the learned potential PET-MAD, with D3's dispersion, relaxed 64 placings of 4 pairs of endings, and has a work of separation of 3.50 J/m² for this one", "LaRh₂ ends, before relaxing and in one cell of its face, in Rh, La at 0.6 Å, Rh₃ at 2.2 Å", "V₂AlC ends, before relaxing and in one cell of its face, in V, C at 1.1 Å, V at 2.3 Å"], "other_endings": ["in the same DFT with V₂AlC ending in Al, V at 2.1 Å, which ranks 0.08 J/m² behind: contact potential +1.13 eV and work of separation 2.96 J/m², with a bare work function of 4.19 eV for V₂AlC and Al–Rh nearest across (its joined cell's furthest atom, of Rh, moved 0.51 Å)", "in the same DFT with LaRh₂ ending in La, Rh₃ at 1.7 Å, which ranks 0.39 J/m² behind: contact potential +2.67 eV and work of separation 2.71 J/m², with a bare work function of 2.10 eV for LaRh₂ and V–Rh nearest across (its joined cell's furthest atom, of Rh, moved 3.20 Å; less sure, for a rearranged joined cell)", "another pair of endings ties with the first, in this ranking or in the potential's alone, so its values could have come first"], "bonding": "shortest distance across 2.33 Å (V–Rh, the film's atom first); contacts within 1.17 times their covalent radii and 0.7 Å of both atoms' shortest: V–Rh 9.9 per nm² at 2.33–2.91 Å, V–La 6.0 per nm² at 2.82–3.27 Å", "structure": {"cell_A": [[10.788, 0.0, 0.0], [-5.394, 9.342, 0.0], [0.0, 0.0, 38.4]], "symbols": "La Rh Rh Rh La Rh La Rh Rh Rh La Rh La Rh Rh Rh La Rh La Rh Rh Rh La Rh La Rh Rh Rh La Rh La Rh Rh Rh La Rh La Rh Rh Rh La Rh La Rh Rh Rh La Rh La Rh Rh Rh La Rh La Rh Rh Rh La Rh La Rh Rh Rh La Rh La Rh Rh Rh La Rh Al V C V Al V C V Al V C V Al V C V Al V C V Al V C V Al V C V Al V C V Al V C V Al V C V Al V C V Al V C V Al V C V Al V C V Al V C V Al V C V Al V C V Al V C V Al V C V Al V C V Al V C V Al V C V Al V C V Al V C V Al V C V Al V C V", "substrate_atoms": 72, "positions_from_the_learned_potential_A": [[0.01, 3.12, 6.59], [4.07, 0.77, 8.04], [1.34, 0.76, 8.04], [2.7, 3.14, 8.04], [-0.0, 3.11, 9.79], [2.7, 1.55, 10.16], [5.39, 9.34, 10.79], [1.35, 2.34, 12.42], [9.44, 2.34, 12.42], [2.7, -0.0, 12.42], [5.4, 9.33, 14.08], [0.0, 3.15, 14.63], [2.7, 1.58, 15.15], [-1.34, 3.96, 16.8], [1.39, 3.85, 16.85], [-0.03, 1.6, 16.79], [2.64, 1.39, 18.42], [-2.58, 4.84, 19.12], [-2.69, 7.79, 6.59], [1.38, 5.44, 8.04], [-1.36, 5.43, 8.04], [0.01, 7.81, 8.04], [-2.7, 7.78, 9.79], [0.0, 6.22, 10.16], [8.09, 4.67, 10.79], [-1.35, 7.01, 12.42], [6.74, 7.01, 12.42], [0.0, 4.67, 12.42], [-2.69, 4.67, 14.09], [-2.72, 7.8, 14.65], [-0.03, 6.27, 15.18], [-4.12, 8.59, 16.79], [-1.38, 8.59, 16.83], [-2.73, 6.28, 16.87], [0.18, 6.08, 18.44], [10.28, 0.4, 19.1], [5.4, 3.12, 6.59], [9.47, 0.77, 8.04], [6.73, 0.76, 8.04], [8.1, 3.14, 8.04], [5.39, 3.11, 9.79], [8.09, 1.55, 10.16], [-0.0, 9.34, 10.79], [6.74, 2.34, 12.42], [4.05, 2.34, 12.42], [8.09, -0.0, 12.42], [5.39, 0.01, 14.08], [5.43, 3.1, 14.64], [8.12, 1.53, 15.16], [4.1, 3.88, 16.8], [6.76, 3.95, 16.82], [5.4, 1.53, 16.79], [7.77, 1.76, 18.41], [2.85, 4.39, 19.11], [2.71, 7.79, 6.59], [6.77, 5.44, 8.04], [4.03, 5.43, 8.04], [5.4, 7.81, 8.04], [2.7, 7.78, 9.79], [5.4, 6.22, 10.16], [2.69, 4.67, 10.79], [4.05, 7.01, 12.42], [1.35, 7.01, 12.42], [5.39, 4.67, 12.42], [2.68, 4.68, 14.08], [2.69, 7.77, 14.65], [5.38, 6.21, 15.18], [1.31, 8.51, 16.87], [3.98, 8.59, 16.87], [2.76, 6.19, 16.82], [5.42, 6.45, 18.49], [0.01, 9.08, 19.16], [5.35, 4.39, 31.81], [4.93, 6.06, 29.64], [6.59, 5.59, 28.56], [5.34, 4.39, 27.49], [4.93, 6.06, 25.36], [5.35, 4.37, 23.23], [6.6, 5.59, 22.15], [4.87, 6.01, 21.23], [3.28, 6.55, 31.81], [2.86, 8.22, 29.64], [4.52, 7.74, 28.56], [3.27, 6.54, 27.49], [2.86, 8.22, 25.36], [3.25, 6.57, 23.22], [4.51, 7.75, 22.12], [2.88, 8.24, 21.0], [2.45, 3.67, 31.81], [2.03, 5.34, 29.64], [3.69, 4.87, 28.56], [2.44, 3.67, 27.49], [2.03, 5.34, 25.36], [2.42, 3.65, 23.23], [3.64, 4.84, 22.23], [2.04, 5.32, 21.1], [1.2, 8.7, 31.81], [6.18, 1.03, 29.64], [7.83, 0.56, 28.56], [1.19, 8.7, 27.49], [6.18, 1.03, 25.36], [1.24, 8.71, 23.22], [7.85, 0.54, 22.09], [6.11, 1.02, 21.09], [0.37, 5.83, 31.81], [-0.05, 7.5, 29.64], [1.61, 7.02, 28.56], [0.36, 5.82, 27.49], [-0.05, 7.5, 25.36], [0.37, 5.83, 23.2], [1.63, 7.06, 22.11], [-0.04, 7.58, 21.14], [-0.46, 2.95, 31.81], [-0.88, 4.63, 29.64], [0.78, 4.15, 28.56], [-0.46, 2.95, 27.49], [-0.88, 4.63, 25.36], [-0.46, 2.95, 23.22], [0.76, 4.15, 22.13], [-0.97, 4.62, 21.08], [4.52, 1.51, 31.81], [4.1, 3.19, 29.64], [5.76, 2.71, 28.56], [4.51, 1.51, 27.49], [4.1, 3.19, 25.36], [4.5, 1.55, 23.22], [5.75, 2.73, 22.12], [4.06, 3.25, 21.06], [-1.7, 7.98, 31.81], [3.27, 0.31, 29.64], [-0.46, 9.18, 28.56], [-1.71, 7.98, 27.49], [3.27, 0.31, 25.36], [-1.72, 7.96, 23.24], [-0.44, 9.19, 22.26], [3.33, 0.26, 21.18], [-2.53, 5.11, 31.81], [-2.95, 6.78, 29.64], [-1.29, 6.3, 28.56], [-2.54, 5.11, 27.49], [-2.95, 6.78, 25.36], [-2.55, 5.1, 23.23], [-1.3, 6.3, 22.14], [-2.93, 6.71, 21.03], [7.43, 2.23, 31.81], [7.01, 3.91, 29.64], [8.66, 3.43, 28.56], [7.42, 2.23, 27.49], [7.01, 3.91, 25.36], [7.41, 2.22, 23.19], [8.64, 3.42, 22.16], [7.02, 3.95, 21.04], [1.62, 0.8, 31.81], [1.2, 2.47, 29.64], [2.86, 1.99, 28.56], [1.61, 0.79, 27.49], [1.2, 2.47, 25.36], [1.62, 0.79, 23.21], [2.84, 2.0, 22.1], [1.16, 2.5, 21.07], [6.18, 7.26, 31.81], [-5.03, 8.94, 29.64], [-3.37, 8.46, 28.56], [6.17, 7.26, 27.49], [-5.03, 8.94, 25.36], [6.2, 7.28, 23.21], [-3.35, 8.43, 22.12], [-5.02, 8.93, 21.05], [9.5, 0.08, 31.81], [9.08, 1.75, 29.64], [-0.05, 1.27, 28.56], [9.49, 0.08, 27.49], [9.08, 1.75, 25.36], [9.49, 0.06, 23.21], [-0.02, 1.26, 22.18], [9.15, 1.72, 21.11]], "relaxed_positions_A": [[0.01, 3.12, 6.59], [4.07, 0.77, 8.04], [1.34, 0.76, 8.04], [2.7, 3.14, 8.04], [-0.0, 3.11, 9.79], [2.7, 1.55, 10.16], [5.39, 9.34, 10.79], [1.35, 2.34, 12.42], [9.44, 2.34, 12.42], [2.7, 0.0, 12.42], [5.39, 9.34, 14.09], [-0.01, 3.14, 14.61], [2.71, 1.58, 15.15], [-1.33, 3.97, 16.8], [1.38, 3.81, 16.83], [-0.06, 1.59, 16.78], [2.6, 1.38, 18.39], [-2.59, 4.88, 19.09], [-2.69, 7.79, 6.59], [1.38, 5.44, 8.04], [-1.36, 5.43, 8.04], [0.01, 7.81, 8.04], [-2.7, 7.78, 9.79], [0.0, 6.22, 10.16], [8.09, 4.67, 10.79], [-1.35, 7.01, 12.42], [6.74, 7.01, 12.42], [0.0, 4.67, 12.42], [-2.71, 4.67, 14.1], [-2.74, 7.8, 14.62], [-0.05, 6.26, 15.16], [-4.15, 8.58, 16.77], [-1.44, 8.61, 16.84], [-2.74, 6.28, 16.82], [0.16, 6.11, 18.35], [10.26, 0.43, 19.06], [5.4, 3.12, 6.59], [9.47, 0.77, 8.04], [6.73, 0.76, 8.04], [8.1, 3.14, 8.04], [5.39, 3.11, 9.79], [8.09, 1.55, 10.16], [-0.0, 9.34, 10.79], [6.74, 2.34, 12.42], [4.05, 2.34, 12.42], [8.09, 0.0, 12.42], [5.39, 0.01, 14.1], [5.41, 3.11, 14.62], [8.12, 1.53, 15.16], [4.1, 3.91, 16.77], [6.74, 3.95, 16.83], [5.38, 1.55, 16.77], [7.77, 1.74, 18.35], [2.79, 4.32, 19.05], [2.71, 7.79, 6.59], [6.77, 5.44, 8.04], [4.03, 5.43, 8.04], [5.4, 7.81, 8.04], [2.7, 7.78, 9.79], [5.4, 6.22, 10.16], [2.69, 4.67, 10.79], [4.05, 7.01, 12.42], [1.35, 7.01, 12.42], [5.39, 4.67, 12.42], [2.67, 4.68, 14.1], [2.68, 7.77, 14.64], [5.36, 6.21, 15.16], [1.28, 8.5, 16.82], [3.93, 8.59, 16.88], [2.73, 6.19, 16.84], [5.4, 6.44, 18.43], [-0.01, 9.11, 19.09], [5.38, 4.38, 31.76], [4.96, 6.06, 29.59], [6.62, 5.58, 28.52], [5.37, 4.38, 27.44], [4.96, 6.06, 25.31], [5.38, 4.36, 23.2], [6.62, 5.58, 22.11], [4.91, 6.01, 21.17], [3.31, 6.54, 31.76], [2.88, 8.21, 29.59], [4.54, 7.74, 28.52], [3.3, 6.54, 27.44], [2.88, 8.21, 25.31], [3.28, 6.56, 23.19], [4.55, 7.74, 22.09], [2.93, 8.22, 21.01], [2.48, 3.66, 31.76], [2.05, 5.34, 29.59], [3.71, 4.86, 28.52], [2.47, 3.66, 27.44], [2.05, 5.34, 25.31], [2.46, 3.65, 23.18], [3.68, 4.84, 22.17], [2.06, 5.32, 21.05], [1.23, 8.69, 31.76], [6.2, 1.03, 29.59], [7.86, 0.55, 28.52], [1.22, 8.69, 27.44], [6.2, 1.03, 25.31], [1.25, 8.7, 23.19], [7.87, 0.54, 22.06], [6.14, 1.0, 21.06], [0.4, 5.82, 31.76], [-0.02, 7.49, 29.59], [1.64, 7.02, 28.52], [0.39, 5.82, 27.44], [-0.02, 7.49, 25.31], [0.4, 5.82, 23.17], [1.65, 7.04, 22.08], [-0.02, 7.57, 21.11], [-0.43, 2.95, 31.76], [-0.85, 4.62, 29.59], [0.81, 4.14, 28.52], [-0.44, 2.94, 27.44], [-0.85, 4.62, 25.31], [-0.43, 2.95, 23.19], [0.79, 4.15, 22.07], [-0.94, 4.63, 21.04], [4.55, 1.51, 31.76], [4.13, 3.18, 29.59], [5.79, 2.71, 28.52], [4.54, 1.51, 27.44], [4.13, 3.18, 25.31], [4.53, 1.53, 23.2], [5.78, 2.71, 22.08], [4.09, 3.25, 21.03], [-1.67, 7.98, 31.76], [3.3, 0.31, 29.59], [-0.44, 9.17, 28.52], [-1.68, 7.97, 27.44], [3.3, 0.31, 25.31], [-1.69, 7.94, 23.21], [-0.42, 9.18, 22.21], [3.36, 0.26, 21.13], [-2.5, 5.1, 31.76], [-2.92, 6.78, 29.59], [-1.27, 6.3, 28.52], [-2.51, 5.1, 27.44], [-2.93, 6.78, 25.31], [-2.52, 5.09, 23.19], [-1.27, 6.29, 22.09], [-2.93, 6.7, 21.01], [7.45, 2.23, 31.76], [7.03, 3.9, 29.59], [8.69, 3.42, 28.52], [7.45, 2.23, 27.44], [7.03, 3.9, 25.31], [7.44, 2.22, 23.17], [8.68, 3.41, 22.11], [7.06, 3.93, 21.02], [1.65, 0.79, 31.76], [1.22, 2.46, 29.59], [2.88, 1.99, 28.52], [1.64, 0.79, 27.44], [1.22, 2.46, 25.31], [1.65, 0.79, 23.18], [2.87, 1.98, 22.06], [1.19, 2.48, 21.05], [6.21, 7.26, 31.76], [-5.0, 8.93, 29.59], [-3.34, 8.45, 28.52], [6.2, 7.26, 27.44], [-5.0, 8.93, 25.31], [6.22, 7.27, 23.18], [-3.32, 8.43, 22.09], [-4.99, 8.93, 21.02], [9.53, 0.07, 31.76], [9.11, 1.74, 29.59], [-0.02, 1.27, 28.52], [9.52, 0.07, 27.44], [9.11, 1.74, 25.31], [9.54, 0.06, 23.18], [0.01, 1.25, 22.13], [9.17, 1.72, 21.09]], "largest_force_eV_per_A": 0.035}, "run_times": ["structure search with the learned potential PET-MAD and D3 (176 atoms): 346 s on 16 vCPUs (Intel Xeon).", "r²SCAN+rVV10 relaxation of a slab in our DFT code, 6 runs (72 to 176 atoms): 389 to 4,559 s each on 16 vCPUs (AMD EPYC, Intel Xeon).", "r²SCAN+rVV10 single point of a slab in our DFT code, 2 runs (176 atoms): 1,190 to 1,232 s each on 60 vCPUs (Intel Xeon).", "r²SCAN+rVV10 single point of a slab in our DFT code, 2 runs (72 atoms): 377 to 1,211 s each on 16 vCPUs (AMD EPYC, Intel Xeon).", "r²SCAN+rVV10 relaxation of a slab in our DFT code, 3 runs (104 to 176 atoms): 42 to 1,464 s each on 16 vCPUs (Intel Xeon).", "r²SCAN+rVV10 single point of a slab in our DFT code, 2 runs (104 atoms): 61 to 180 s each on 16 vCPUs (Intel Xeon).", "r²SCAN+rVV10 single point of a slab in our DFT code (176 atoms): 516 s on 60 vCPUs (Intel Xeon)."]}